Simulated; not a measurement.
{"formula": "SrIrO4", "space_group": "Pbcm", "property": "surface energy and work function", "of": {"face": "(0 0 1)", "termination": "half a plane of IrO, with O at 0.50 Å beneath it as cut"}, "method": {"name": "r²SCAN on a slab", "program": "dft", "known_error": "In our r²SCAN tests on four faces of Fe and Ni, work functions were 0.25 to 1.0 eV too low, and Fe's mean surface energy matched measurement; other magnets' are untested."}, "notes": ["The slab was started in the crystal's magnetic order, and no other was tried at the face.", "The surface stress is rough: in our test on one face of a metal, it went from 0.8 to 1.9 N/m with the mesh and the thickness.", "The moments are sizes, for each element's outermost atoms, however deep those lie. Each is within a sphere whose radius is about 0.4 of its atom's shortest bond, so a change in that bond at the face changes the value by that alone.", "The cut leaves half of one plane on each side, and a face that ends in a whole plane can have very different values.", "The cut breaks 14.7 Sr–O (2.68 to 2.75 Å) and 9.8 Ir–O (1.86 to 1.96 Å) bonds per nm², for the two new faces together.", "The slab is bare and stoichiometric. A learned potential (PET-OMat) chose its cut and starting positions, from which r²SCAN relaxed it. A reconstruction may have been missed, and no other thickness was tried.", "The values leave out spin–orbit coupling.", "The remaining notes are on the crystal's structure and ground state.", "A non-collinear magnetic order, of which none was calculated, may be lower.", "The ground state's band edges weren't searched for again with spin–orbit coupling, so its gap with that may be too wide. The ground state's two gaps alone don't show whether spin–orbit coupling has inverted the bands.", "Without a U, r²SCAN can turn an insulating oxide or halide with moments into a metal.", "The magnetic orders were compared without spin–orbit coupling, which is strong on Ir, and can change which is lowest.", "r²SCAN can give a metal moments that are too large, or that the real one lacks, and can choose the wrong order."], "caution": "Some of these results are doubtful; see the notes after them.", "values": {"surface_energy_J_per_m2": 0.81, "work_function_eV": 5.93, "tensile_surface_stress_averaged_over_directions_N_per_m": 0.4, "outer_atoms_move_out_from_slab_middle_A": {"Ir": -0.21, "O": -0.36}, "moment_within_spheres_of_topmost_atoms_μB": {"Ir": 0.24, "O": 0.03}, "their_moment_within_spheres_in_the_crystal_μB": {"Ir": 0.85, "O": 0.0}}, "structure": {"cell": {"a": 5.573, "b": 7.346, "c": 7.357}, "sites": [["Sr", "4d", 0.4783, 0.1868, 0.25], ["Ir", "4a", 0, 0, 0], ["O", "4c", 0.1391, 0.25, 0], ["O", "4d", 0.1157, 0.5266, 0.25], ["O", "8e", 0.3032, 0.5806, 0.5684]], "relaxed_in": "r²SCAN", "starting_structure": "a guess, made by putting other elements into another crystal's structure, and relaxing or resizing it with learned potentials", "slab": {"atoms": 96, "thickness_A": 14.7, "surface_cell": {"a": 7.35, "b": 11.15, "gamma": 90.0}}}, "ground_state": {"method": "r²SCAN", "program": "dft", "energy_above_hull_meV_per_atom": 13, "magnetic_order": "antiferromagnetic"}, "notes_on_the_results": {"notes": ["Relaxing forms new Ir–O bonds of 1.71 Å in place of severed ones.", "It moves O atoms by up to 3.7 Å, so the values are of a face that has rearranged, and may no longer end as it was cut.", "Another cut of this face gives 0.95 J/m², as the mean of its two sides.", "The remaining notes are on the crystal's structure and ground state.", "Against the structure on which the magnetic orders were first compared, the lowest one's relaxation strains the crystal by up to 1.5%."]}, "run_times": {"this_property": ["The learned potential PET-OMat, first guess at the structure, which DFT may not use (48 atoms): 10 s on 4 vCPUs (AMD EPYC).", "The learned potential PET-OMat, screening and relaxations of candidate slabs, 4 runs: from 3.4 min (at most 96 atoms, 1 face) to 21 min (at most 200 atoms, 7 faces) on 16 vCPUs, summing to 42 min.", "r²SCAN relaxation in a fixed cell, 5 runs (96 atoms, spin-polarised, cell with vacuum): from 5.4 min (20 k-points, 7 steps) to 41 min (20 k-points, 18 steps) on 16 vCPUs, summing to 68 min.", "r²SCAN single point, 8 runs (spin-polarised): from 89 s (48 atoms, 360 k-points) to 33 min (96 atoms, 40 k-points, cell with vacuum) on 16 vCPUs (AMD EPYC), summing to 70 min.", "r²SCAN single point with band energies, 2 runs (96 atoms, 40 k-points, spin-polarised, cell with vacuum): 8.7 min (bands at 17 k-points) and 11 min (bands at 14 k-points) on 16 vCPUs (AMD EPYC).", "Together these used 53 vCPU-hours.", "These runs were for 5 cuts of its faces together."]}}